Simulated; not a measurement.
{"formula": "Cu2FeSnSe4", "space_group": "I-42m", "property": "surface energy and band edges", "of": {"face": "(1 0 1)", "termination": "half a plane of Sn, with Se at 0.66 Å beneath it as cut"}, "method": {"name": "r²SCAN on a slab", "program": "dft", "known_error": "Magnets with a gap are untested, and on ten faces of other crystals ionisation energies were on average 0.8 eV too low in r²SCAN and 0.4 eV off in HSE06, and up to 1.7 and 1.1 too low."}, "notes": ["The slab was started in the crystal's magnetic order, and no other was tried at the face.", "The moments are sizes, for each element's outermost atoms, however deep those lie. Each is within a sphere whose radius is about 0.4 of its atom's shortest bond, so a change in that bond at the face changes the value by that alone.", "The cut leaves half of one plane on each side, and a face that ends in a whole plane can have very different values.", "The cut breaks 5.5 Cu–Se (2.41 Å) and 5.5 Sn–Se (2.60 Å) bonds per nm², for the two new faces together.", "The slab's atoms weren't shaken in DFT, so any distortion that orders the orbitals at the face may have been missed. In our tests with a U on six faces whose ions have a choice of orbitals, shaking lowered two surface energies, by 12 and 23%.", "The slab is bare and stoichiometric. A learned potential (PET-OMat) chose its cut and starting positions, from which r²SCAN relaxed it, with its middle held. A reconstruction may have been missed.", "The values leave out spin–orbit coupling.", "The remaining notes are on the crystal's structure and ground state.", "r²SCAN can choose the wrong magnetic order, or give one to a crystal that really has none."], "caution": "Some of these results are doubtful; see the notes after them.", "structure": {"cell": {"a": 5.731, "c": 11.198}, "sites": [["Cu", "4d", 0, 0.5, 0.25], ["Fe", "2a", 0, 0, 0], ["Sn", "2b", 0, 0, 0.5], ["Se", "8i", 0.238, 0.238, 0.1334]], "relaxed_in": "r²SCAN", "starting_structure": "a calculated one from the Materials Project", "slab": {"atoms": 128, "thickness_A": 20.4, "surface_cell": {"a": 11.46, "b": 13.82, "gamma": 114.5}}}, "values": {"surface_energy_J_per_m2": 0.55, "ionisation_energy_eV": 5.36, "electron_affinity_eV": 5.05, "gap_at_face_eV": 0.31, "tensile_surface_stress_averaged_over_directions_N_per_m": 0.5, "outer_atoms_move_out_from_slab_middle_A": {"Sn": -0.82}, "moment_within_spheres_of_topmost_atoms_μB": {"Fe": 3.45}, "their_moment_within_spheres_in_the_crystal_μB": {"Fe": 3.29}}, "ground_state": {"method": "r²SCAN", "program": "dft", "energy_above_hull_meV_per_atom": 28, "magnetic_order": "antiferromagnetic"}, "notes_on_the_results": {"notes": ["Relaxing moves Sn atoms by up to 1.5 Å, so the values are of a face that has rearranged, and may no longer end as it was cut.", "HSE06 wasn't run on this slab, and so gives no band edges, but it gives the crystal a gap of 1.03 eV.", "Another cut of this face gives 0.6 J/m², as the mean of its two sides.", "Another cut of this face gives 0.51 J/m², as the mean of its two sides.", "The remaining notes are on the crystal's structure and ground state.", "Without a U, the gap in r²SCAN of a compound with moments on an open d shell can be several times too narrow."]}, "run_times": {"this_property": ["The learned potential PET-OMat, first guess at the structure, which DFT may not use (16 atoms): 9 s on 4 vCPUs (AMD EPYC).", "The learned potential PET-OMat, screening and relaxations of candidate slabs, 4 runs (at most 96 atoms): from 59 s (1 face) to 6.3 min (13 faces) on 16 vCPUs, summing to 11 min.", "r²SCAN relaxation in a fixed cell, 14 runs (spin-polarised, cell with vacuum): from 71 s (32 atoms, 9 k-points, 5 steps) to 14 min (64 atoms, 8 k-points, 17 steps) on 16 vCPUs (AMD EPYC), summing to 89 min.", "r²SCAN relaxation in a fixed cell (96 atoms, 18 k-points, spin-polarised, cell with vacuum, 8 steps): 15 min on 32 vCPUs (AMD EPYC).", "r²SCAN single point, 34 runs (spin-polarised): from 28 s (32 atoms, 4 k-points, cell with vacuum) to 15 min (96 atoms, 15 k-points, cell with vacuum) on 16 vCPUs (AMD EPYC), summing to 2.5 h.", "r²SCAN single point, 2 runs (96 atoms, 40 k-points, spin-polarised, cell with vacuum): 15 to 27 min each on 32 vCPUs.", "r²SCAN single point with band energies, 3 runs (spin-polarised, cell with vacuum): from 3.1 min (48 atoms, 16 k-points, bands at 20 k-points) to 20 min (128 atoms, 9 k-points, bands at 14 k-points) on 16 vCPUs (AMD EPYC), summing to 30 min.", "r²SCAN single point with band energies, 2 runs (16 atoms, bands at 1 k-point, spin-polarised): 32 s (3×3×3 k-mesh) and 61 s (64 k-points) on 4 vCPUs (AMD EPYC).", "HSE06 single point with band energies (16 atoms, 3×3×3 k-mesh, bands at 5 k-points, spin-polarised): 1.8 min on 16 vCPUs (AMD EPYC).", "HSE06 single point, 4 runs (spin-polarised, cell with vacuum): from 3.1 min (32 atoms, 4 k-points) to 18 min (48 atoms, 6 k-points) on 16 vCPUs (AMD EPYC), summing to 46 min.", "HSE06 single point (64 atoms, 6 k-points, spin-polarised, cell with vacuum): 9.7 min on 32 vCPUs (AMD EPYC).", "Together these used 123 vCPU-hours.", "These runs were for 7 cuts of its faces together."]}}